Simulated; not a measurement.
{"formula": "C20H31N8O11V3Zn2", "space_group": "P1", "property": "band gap", "method": {"name": "HSE06, without phonons or spin–orbit coupling, but for the values that name the coupling", "program": "dft", "known_error": "In our tests on 25 oxides of early transition metals to which it gave 2 to 4 eV, HSE06 missed the measured gap, mostly an edge of absorption, by 0.4 eV on average, and was usually too wide."}, "notes": ["Coordinates of k are in the reciprocal axes of the conventional cell."], "caution": "The crystal's structure or ground state is in some doubt; see the notes after the results.", "structure": {"cell": {"a": 8.271, "b": 9.644, "c": 9.69, "alpha": 67.17, "beta": 83.82, "gamma": 83.66}, "sites": [["Zn", "1a", 0.0072, 0.0034, -0.0042], ["Zn", "1a", 0.2169, 0.2084, 0.6722], ["V", "1a", 0.1379, 0.9358, 0.5697], ["V", "1a", 0.4255, 0.1043, 0.3488], ["V", "1a", 0.847, 0.1006, 0.3066], ["C", "1a", 0.0145, 0.4091, 0.4161], ["C", "1a", 0.0389, 0.5091, 0.5777], ["C", "1a", 0.1986, 0.6959, 0.0519], ["C", "1a", 0.2305, 0.8005, 0.2083], ["C", "1a", 0.2863, 0.5927, 0.1642], ["C", "1a", 0.3928, 0.5967, 0.3985], ["C", "1a", 0.455, 0.3088, 0.8088], ["C", "1a", 0.5444, 0.9228, 0.9279], ["C", "1a", 0.5514, 0.6402, 0.8043], ["C", "1a", 0.5871, 0.2397, 0.6374], ["C", "1a", 0.5693, 0.636, 0.3711], ["C", "1a", 0.5773, 0.8078, 0.7316], ["C", "1a", 0.6507, 0.9695, 0.9965], ["C", "1a", 0.6824, 0.373, 0.9178], ["C", "1a", 0.6656, 0.5755, 0.261], ["C", "1a", 0.6996, 0.2797, 0.7058], ["C", "1a", 0.7081, 0.5409, 0.8509], ["C", "1a", 0.7952, 0.8794, 0.8455], ["C", "1a", 0.8428, 0.6124, 0.2327], ["C", "1a", 0.9482, 0.6116, 0.4681], ["O", "1a", 0.0874, 0.1892, 0.8651], ["O", "1a", 0.1372, 0.3624, 0.0274], ["O", "1a", 0.0935, 0.7636, 0.6612], ["O", "1a", 0.1748, 0.0057, 0.6972], ["O", "1a", 0.3159, 0.9366, 0.4468], ["O", "1a", 0.3532, 0.2261, 0.4239], ["O", "1a", 0.3887, 0.1729, 0.1709], ["O", "1a", 0.641, 0.0595, 0.3718], ["O", "1a", 0.8574, 0.2817, 0.2157], ["O", "1a", 0.9173, 0.0127, 0.1919], ["O", "1a", 0.9699, 0.0422, 0.4632], ["N", "1a", 0.0801, 0.3838, 0.5432], ["N", "1a", 0.164, 0.8251, 0.0814], ["N", "1a", 0.3053, 0.6612, 0.2617], ["N", "1a", 0.4342, 0.2584, 0.7029], ["N", "1a", 0.6136, 0.3229, 0.8139], ["N", "1a", 0.638, 0.8665, 0.8327], ["N", "1a", 0.8073, 0.9423, 0.9435], ["N", "1a", 0.9329, 0.5459, 0.3674], ["H", "1a", 0.0229, 0.3334, 0.3576], ["H", "1a", 0.0354, 0.3426, 0.0907], ["H", "1a", 0.0788, 0.5188, 0.6755], ["H", "1a", 0.1066, 0.2533, 0.918], ["H", "1a", 0.1581, 0.6854, 0.9544], ["H", "1a", 0.2207, 0.2938, 0.0907], ["H", "1a", 0.2263, 0.8787, 0.2639], ["H", "1a", 0.3316, 0.4773, 0.1868], ["H", "1a", 0.3272, 0.6389, 0.4799], ["H", "1a", 0.3601, 0.3335, 0.8831], ["H", "1a", 0.3858, 0.4749, 0.4402], ["H", "1a", 0.4131, 0.928, 0.9345], ["H", "1a", 0.4622, 0.6196, 0.9008], ["H", "1a", 0.463, 0.8731, 0.6941], ["H", "1a", 0.4953, 0.6124, 0.7218], ["H", "1a", 0.5746, 0.7586, 0.3317], ["H", "1a", 0.6045, 0.1982, 0.5481], ["H", "1a", 0.599, 0.3442, 0.0185], ["H", "1a", 0.612, 0.6255, 0.1522], ["H", "1a", 0.625, 1.0224, 0.077], ["H", "1a", 0.6227, 0.5863, 0.4801], ["H", "1a", 0.6595, 0.4532, 0.3001], ["H", "1a", 0.6647, 0.8318, 0.6339], ["H", "1a", 0.7623, 0.5655, 0.9363], ["H", "1a", 0.7981, 0.3069, 0.9482], ["H", "1a", 0.7979, 0.5648, 0.7547], ["H", "1a", 0.8308, 0.2771, 0.6922], ["H", "1a", 0.8516, 0.7339, 0.1917], ["H", "1a", 0.8951, 0.8407, 0.7847], ["H", "1a", 0.9054, 0.5712, 0.1497], ["H", "1a", 0.8978, 0.7247, 0.4499]], "relaxed_in": "r²SCAN+rVV10", "starting_structure": "a measured one from the Crystallography Open Database"}, "values": {"band_gap_eV": 3.46, "gap_type": "indirect", "valence_top_at": "zone-boundary point k = (0, 0.5, 0)", "conduction_bottom_at": "zone-boundary point k = (0.5, 0.5, 0.5)", "least_direct_gap_eV": 3.5, "least_direct_gap_at": "zone-boundary point k = (0.5, 0.5, 0.5)", "band_gap_with_spin_orbit_eV": 3.46}, "ground_state": {"method": "r²SCAN+rVV10", "program": "dft", "energy_above_hull_meV_per_atom": 135, "band_gap_eV": 2.59, "magnetic_order": "none"}, "notes_on_the_results": {"notes": ["Spin–orbit coupling doesn't change the gap in r²SCAN on this structure, and so is taken not to change HSE06's.", "The remaining notes are on the crystal's structure and ground state.", "Its volume ends 6% smaller than in the measured structure from which it began."]}, "run_times": {"this_property": ["HSE06 single point with band energies (75 atoms, 12 k-points, bands at 4 k-points): 58 s on 32 vCPUs (AMD EPYC).", "r²SCAN single point, 2 runs (75 atoms): 18 s (3×3×3 k-mesh) and 39 s (64 k-points) on 16 vCPUs (AMD EPYC).", "r²SCAN single point with band energies, 3 runs (75 atoms, 3×3×3 k-mesh): from 24 s (bands at 15 k-points) to 51 s (bands at 44 k-points) on 16 vCPUs (AMD EPYC), summing to 2.0 min.", "r²SCAN+SOC single point with band energies (75 atoms, 3×3×3 k-mesh, with a search for the band edges over many further k-points): 3.8 min on 16 vCPUs (AMD EPYC).", "Together these used 2.3 vCPU-hours.", "Of these, the runs added for a study of the band edges with spin–orbit coupling (methods run: r²SCAN, r²SCAN+SOC) used 1.8 vCPU-hours.", "A calculation may also rest on runs that weren't added for it."]}}